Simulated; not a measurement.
{"material": "Al0.75Sc0.25N with O on 6.25% of the anion sites and compensating vacancies on 2.08% of the cation sites, as a (0001) film at +3% biaxial strain", "wanted": "its permittivity, stiffness and piezoelectric constants", "series": ["Al0.75Sc0.25N with 3 O on anion sites and 1 cation vacancy, in a cell of 48 formula units, as a film: the strain changes"], "method": "Plane-wave PAW DFT in our DFT code, at 0 K, in a neutral periodic cell of 48 formula units, Al35Sc12N45O3, with a smooth cutoff centred at 570 eV (510 in HSE06). Structures were searched with the learned potential PET-MAD, and relaxed on the forces of r²SCAN+rVV10. The cations are in one fixed quasi-random arrangement. Vacancies and guest anions are on the lowest sites that a search of the stress-free phase found. The film is a bulk cell with no surfaces, whose plane is held at this strain from the same composition's stress-free wurtzite phase (positive is tensile). Its height is free. Values in r²SCAN, PBEsol and LDA are each relaxed again in that functional, on its own lattice. Gaps are between the last filled and the first empty level on four k-points that include Γ, after a search for lower electronic states, and HSE06's are on the r²SCAN+rVV10 structures. Optical permittivities and Born charges are by perturbation theory, on k-points that our DFT code refines. The ions' harmonic response, the stiffness and the Berry phases are by finite differences on the k-point (¼, ¼, ¼).", "definitions": "Permittivities are relative and at fixed strain, stiffnesses are at fixed field, and piezoelectric constants are the proper ones. All are those of one domain, with no part from moving walls, hopping defects or a change of phase. Axis 3 is c, from a cation to the anion that it bonds along c, and the tensors are averaged about it. d33f = e33/C33 and e31f = e31 − e33·C13/C33 are a clamped film's, kt² = e33²/(e33² + ε₀·ε33·C33), and the sound speed is the longitudinal one at open circuit. Stiffnesses are the slopes of the stress in the strained state, and C13 is that of σ3. The effective polar frequency is that at which one vibration with all the Born charges' strength would give the ions' part of the permittivity. The shifts are means along axis 3, for a field or a strain along it, and linearity is tested only there. Coordinations are Hoppe's effective ones.", "known_errors": ["Mean errors of r²SCAN+rVV10 against measurements at room temperature, with marks that were set beforehand: undoped wurtzites' stiffness, 5% on 15 values (mark 10%); undoped wurtzites' piezoelectric constants, 17% on 6 values (mark 20%); undoped wurtzites' static permittivity, 8% on 5 values (mark 15%); AlScN's stiffness, 5% on 14 values (mark 10%) and 8% on 6 changes with doping (mark 50%); AlScN's piezoelectric constants e, 10% on 11 values (mark 20%) and 22% on 2 changes with doping (mark 50%); AlScN's piezoelectric constants d, 13% on 7 values (mark 30%); d33 in wurtzite alloys other than AlScN, 57% on 4 values (mark 30%), which misses; their gain in d33, 37% on 6 changes with doping (mark 50%); AlN alloys' coupling, 36% on 7 values (mark 30%) and 65% on 2 changes with doping (mark 50%), which misses; AlN alloys' sound speed, 6% on 5 values (mark 7%) and 20% on 3 changes with doping (mark 50%); AlN alloys' static permittivity, 19% on 8 values (mark 20%); wurtzites' optical permittivity, 12% on 11 values (mark 10%) and 37% on 5 changes with doping (mark 50%), which misses.", "For AlN and its alloys alone, the sizes were off by these amounts: static permittivity −35 to +15% (9 values); constants e −13 to +24% (14 values); constants d −22 to +28% (9 values); coupling −4 to +94% (7 values); stiffness −16 to +14% (19 values); optical permittivity −6 to −3% (3 values).", "Most alloys' measured values are films' or resonators', and laboratories differ by up to about half, so that error may not all be the method's. Strained films, GaN's piezoelectric constants and hosts other than AlN, GaN and ZnO weren't checked against measurements.", "Against denser k-meshes, in three alloys, the semilocal permittivities, stiffnesses and e33 moved by 0.2% at most, and the shears' e by under 2%.", "In 8 polar cells VASP, along our DFT code's patterns of shifts, differed on average by 12.6% in the ions' part of ε33, 1.2% in e33 and 0.3% in C33.", "In 12 nitride alloys, the standard deviation between two or three quasi-random arrangements was 0 to 8% in e33, 1 to 12% in d33f and 0 to 5% in ε33."], "phases": {"wurtzite": {"static_permittivity_33": {"r²SCAN+rVV10": 13.13, "r²SCAN": 13.04, "PBEsol": 14.35, "LDA": 14.18}, "static_permittivity_11": {"r²SCAN+rVV10": 9.36, "r²SCAN": 9.43, "PBEsol": 9.89, "LDA": 9.67}, "optical_permittivity_33": {"r²SCAN+rVV10": 4.91, "r²SCAN": 4.88, "PBEsol": 5.38, "LDA": 5.32}, "optical_permittivity_11": {"r²SCAN+rVV10": 4.73, "r²SCAN": 4.71, "PBEsol": 5.13, "LDA": 5.07}, "e33_C_per_m2": {"r²SCAN+rVV10": 2.9, "r²SCAN": 2.78, "PBEsol": 3.14, "LDA": 3.31}, "e31_C_per_m2": {"r²SCAN+rVV10": -0.53, "r²SCAN": -0.49, "PBEsol": -0.57, "LDA": -0.62}, "e15_C_per_m2": {"r²SCAN+rVV10": -0.09, "r²SCAN": -0.07, "PBEsol": -0.1, "LDA": -0.11}, "d33f_pm_per_V": {"r²SCAN+rVV10": 16.52, "r²SCAN": 15.38, "PBEsol": 21.12, "LDA": 22.32}, "e31f_C_per_m2": {"r²SCAN+rVV10": -2.44, "r²SCAN": -2.22, "PBEsol": -3.02, "LDA": -3.38}, "thickness_coupling_kt2_percent": {"r²SCAN+rVV10": 29.2, "r²SCAN": 27.0, "PBEsol": 34.3, "LDA": 37.0}, "C33_GPa": {"r²SCAN+rVV10": 176, "r²SCAN": 181, "PBEsol": 148, "LDA": 148}, "C11_GPa": {"r²SCAN+rVV10": 286, "r²SCAN": 283, "PBEsol": 271, "LDA": 285}, "C12_GPa": {"r²SCAN+rVV10": 118, "r²SCAN": 114, "PBEsol": 118, "LDA": 127}, "C13_GPa": {"r²SCAN+rVV10": 116, "r²SCAN": 113, "PBEsol": 116, "LDA": 124}, "C44_GPa": {"r²SCAN+rVV10": 118, "r²SCAN": 117, "PBEsol": 111, "LDA": 116}, "sound_speed_along_c_km_per_s": {"r²SCAN+rVV10": 8.74, "r²SCAN": 8.77, "PBEsol": 8.34, "LDA": 8.41}, "gap_eV": {"r²SCAN+rVV10": 3.42, "r²SCAN": 3.46, "PBEsol": 2.93, "LDA": 2.87, "HSE06": 4.32}, "lattice_constants_A": {"r²SCAN+rVV10": [3.318, 4.838], "r²SCAN": [3.322, 4.857], "PBEsol": [3.325, 4.814], "LDA": [3.299, 4.76]}, "what_explains_them_in_r²SCAN+rVV10": {"c_over_a": 1.458, "mean_u": 0.4076, "least_and_most_buckling_of_a_column_A": [0.04, 0.57], "volume_per_cation_site_A3": 23.06, "density_g_per_cm3": 3.244, "by_element": {"Al": {"coordination": 4.0, "bond_A": 1.917, "bader_charge_e": 2.49, "born_charge_11_33_e": [2.62, 2.78], "shift_against_N_pm_per_MV_per_cm": 0.3, "shift_against_N_pm_per_percent_of_strain": 1.36}, "Sc": {"coordination": 4.2, "bond_A": 2.105, "bader_charge_e": 1.92, "born_charge_11_33_e": [2.98, 3.36], "shift_against_N_pm_per_MV_per_cm": 0.51, "shift_against_N_pm_per_percent_of_strain": 2.04}, "N": {"coordination": 3.8, "bond_A": 1.953, "bader_charge_e": -2.34, "born_charge_11_33_e": [-2.69, -2.86]}, "O": {"coordination": 2.7, "bond_A": 1.886, "bader_charge_e": -1.6, "born_charge_11_33_e": [-2.07, -2.91], "shift_against_N_pm_per_MV_per_cm": -0.03, "shift_against_N_pm_per_percent_of_strain": -0.9}}, "mean_stress_in_the_plane_GPa": 9.0, "vacancies'_and_guest_anions'_sites": [{"what": "cation vacancy", "bonded_sites": ["N", "O", "O", "O"]}, {"what": "O", "bonded_sites": ["Al", "Al", "Al", "vacancy"], "nearest_vacancy_A": 2.0}, {"what": "O", "bonded_sites": ["Al", "Sc", "Sc", "vacancy"], "nearest_vacancy_A": 2.0}, {"what": "O", "bonded_sites": ["Al", "Sc", "Sc", "vacancy"], "nearest_vacancy_A": 2.0}], "effective_polar_frequency_11_33_per_cm": [585, 473], "ions'_part_of_the_permittivity_33": {"linear": 8.23, "between fields of ±1 MV/cm": 8.21}, "with_the_ions_clamped": {"e33_C_per_m2": -0.29, "C33_GPa": 346}, "ions'_part_of_e33_C_per_m2": {"linear": 3.19, "between strains of ±0.5%": 3.2}}}}, "changes": {"from": "Al0.75Sc0.25N with O on 6.25% of the anion sites and compensating vacancies on 2.08% of the cation sites, as a (0001) film at 0% biaxial strain", "the wurtzite phase's static permittivity along c": {"r²SCAN+rVV10": 1.61, "r²SCAN": 1.5, "PBEsol": 2.02, "LDA": 2.1, "methods_agree_on_the_sign": "yes"}, "the wurtzite phase's e33, in C/m²": {"r²SCAN+rVV10": 0.85, "r²SCAN": 0.8, "PBEsol": 0.99, "LDA": 1.05, "methods_agree_on_the_sign": "yes"}, "the wurtzite phase's d33 with its plane clamped, in pm/V": {"r²SCAN+rVV10": 8.34, "r²SCAN": 7.56, "PBEsol": 11.66, "LDA": 12.66, "methods_agree_on_the_sign": "yes"}, "the wurtzite phase's thickness coupling kt², in %": {"r²SCAN+rVV10": 15.1, "r²SCAN": 13.9, "PBEsol": 18.6, "LDA": 20.1, "methods_agree_on_the_sign": "yes"}, "the wurtzite phase's C33, in GPa": {"r²SCAN+rVV10": -75, "r²SCAN": -72, "PBEsol": -79, "LDA": -86, "methods_agree_on_the_sign": "yes"}}, "r²SCAN+rVV10_structure_of_the_wurtzite_phase": {"cell_A": [[9.954, 0.0, 0.0], [0.0, 11.494, 0.0], [0.0, 0.0, 9.675]], "fractional_positions": {"Al": "0.9975 0.0021 0.0034; 0.1538 0.2482 0.0022; 0.9977 0.1626 0.2533; 0.1641 0.4139 0.2558; 0.9934 0.0005 0.5031; 0.1493 0.2522 0.5039; 0.9920 0.1675 0.7537; 0.1530 0.4139 0.7515; 0.9958 0.4985 0.0004; 0.0048 0.6690 0.2539; 0.1566 0.9166 0.2556; 0.9926 0.4978 0.5059; 0.1555 0.7529 0.5091; 0.9899 0.6634 0.7494; 0.1577 0.9205 0.7494; 0.3293 0.1749 0.2621; 0.5026 0.4107 0.2689; 0.5106 0.2463 0.5041; 0.5069 0.7559 0.9977; 0.5082 0.9200 0.2569; 0.5128 0.7519 0.5067; 0.5060 0.9140 0.7479; 0.8347 0.2471 0.0033; 0.6689 0.1608 0.2575; 0.6753 0.9975 0.5066; 0.8335 0.2499 0.5040; 0.6755 0.1659 0.7507; 0.8367 0.4169 0.7571; 0.6710 0.5021 0.9996; 0.8413 0.7489 0.0033; 0.8381 0.9177 0.2552; 0.6798 0.5029 0.5074; 0.8347 0.7500 0.5016; 0.6790 0.6713 0.7560; 0.8413 0.9138 0.7502", "Sc": "0.1600 0.7519 0.9840; 0.3310 0.0038 0.9987; 0.5005 0.2591 0.9961; 0.3323 0.9937 0.4834; 0.3253 0.1677 0.7313; 0.5058 0.4199 0.7299; 0.3324 0.6666 0.2468; 0.3241 0.4923 0.4825; 0.3345 0.6677 0.7334; 0.6763 0.9979 0.9897; 0.8360 0.4126 0.2396; 0.6688 0.6688 0.2379", "N": "0.9993 0.0017 0.2006; 0.1608 0.2499 0.2000; 0.9942 0.1629 0.4492; 0.1389 0.4078 0.4492; 0.9969 0.0048 0.6983; 0.1424 0.2552 0.6978; 0.9938 0.1646 0.9508; 0.0164 0.5082 0.1932; 0.1573 0.7578 0.2005; 0.9984 0.6632 0.4528; 0.1460 0.9108 0.4515; 0.9955 0.5005 0.7026; 0.1470 0.7557 0.7104; 0.9857 0.6544 0.9436; 0.1538 0.9276 0.9452; 0.3318 0.0041 0.2284; 0.5010 0.2467 0.2170; 0.3285 0.1830 0.4644; 0.5223 0.4106 0.4715; 0.3325 0.9842 0.7045; 0.5145 0.2403 0.7021; 0.3177 0.1798 0.9487; 0.3352 0.4849 0.2541; 0.4994 0.7657 0.1928; 0.3329 0.6841 0.4744; 0.5201 0.9114 0.4530; 0.3137 0.4899 0.7029; 0.5221 0.7529 0.7017; 0.5027 0.9111 0.9426; 0.6709 0.9990 0.2074; 0.8327 0.2343 0.1994; 0.6718 0.1616 0.4551; 0.8333 0.4148 0.4550; 0.6748 0.9991 0.7075; 0.8331 0.2526 0.7011; 0.6773 0.1734 0.9455; 0.8336 0.4145 0.9604; 0.6520 0.4908 0.1938; 0.8499 0.7570 0.1992; 0.6717 0.6651 0.4535; 0.8349 0.9149 0.4524; 0.6884 0.5120 0.7037; 0.8361 0.7526 0.6980; 0.6718 0.6687 0.9594; 0.8517 0.9064 0.9456", "O": "0.1275 0.3989 0.9401; 0.5311 0.4227 0.9368; 0.3486 0.6906 0.9481"}}, "run_times": ["one phase's search with PET-MAD, and its r²SCAN+rVV10 relaxations in our DFT code, 2 runs (95 atoms): 926 to 4,198 s each on 4 vCPUs (AMD EPYC).", "one phase's r²SCAN+rVV10 relaxations in our DFT code as a clamped film, with starts and steps from PET-MAD (95 atoms): 180 s on 8 vCPUs (Intel Xeon).", "r²SCAN+rVV10 relaxations and responses to fields and strains, for 1 phase, in our DFT code (95 atoms): 989 s on 16 vCPUs (Intel Xeon).", "the phases relaxed again in r²SCAN, in our DFT code, with steps from PET-MAD (95 atoms): 111 s on 8 vCPUs (Intel Xeon).", "r²SCAN relaxations and responses to fields and strains, for 1 phase, in our DFT code (95 atoms): 438 s on 16 vCPUs (AMD EPYC).", "the phases relaxed again in PBEsol, in our DFT code, with steps from PET-MAD (95 atoms): 68 s on 8 vCPUs (Intel Xeon).", "PBEsol relaxations and responses to fields and strains, for 1 phase, in our DFT code (95 atoms): 378 s on 16 vCPUs (Intel Xeon 6975P-C).", "the phases relaxed again in LDA, in our DFT code, with steps from PET-MAD (95 atoms): 73 s on 8 vCPUs (Intel Xeon).", "LDA relaxations and responses to fields and strains, for 1 phase, in our DFT code (95 atoms): 557 s on 16 vCPUs (Intel Xeon).", "HSE06 single points in our DFT code, with a search for lower electronic states (95 atoms): 277 s on 16 vCPUs (Intel Xeon)."]}